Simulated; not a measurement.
{"formula": "Hf5Mn4Co", "space_group": "P4/mmm", "property": "plasma frequency and Fermi velocity", "method": {"name": "r²SCAN", "program": "The DFT code and BoltzTraP2 26.3.1", "known_error": "In our tests on 28 metals, its plasma frequencies missed the measured ones by 13% in the median and were mostly too high, most of all in the magnets Fe and FeSn, at 1.7 and 2.6 times the measured."}, "notes": ["BoltzTraP2 interpolated the bands from 144 irreducible k-points. The sums over the Fermi surface are at 300 K, without spin–orbit coupling. The plasma frequency is Drude's, unscreened. All electrons are taken to have one mean free path λ, which isn't calculated. Correlations that make electrons heavier are left out.", "These are the figures of the magnetic order that is given, and can change much with that order.", "The remaining notes are on the crystal's structure and ground state.", "r²SCAN puts the magnetic metals Cr, Fe and Co too low in energy beside many of their compounds, so one that has been made can seem unstable, most of all where that element is among its competing phases.", "r²SCAN can give a metal moments that are too large, or that the real one lacks, and can choose the wrong order.", "r²SCAN's large moments on Mn made several metals' volumes over 5% too large in our tests."], "values": {"plasma_frequency_eV": 3.32, "rms_fermi_velocity_1e5_m_per_s": 2.91, "resistivity_times_mean_free_path_1e-16_ohm_m2": 15.0, "lowest_plasma_frequency_eV": 2.21, "highest_plasma_frequency_eV": 3.75, "resistivity_times_mean_free_path_along_best_axis_1e-16_ohm_m2": 11.7, "resistivity_times_mean_free_path_along_worst_axis_1e-16_ohm_m2": 33.8, "spin_polarisation_of_current_percent": -5}, "structure": {"cell": {"a": 3.161, "c": 16.605}, "sites": [["Hf", "1a", 0, 0, 0], ["Hf", "2g", 0, 0, 0.2198], ["Hf", "2g", 0, 0, 0.4041], ["Mn", "2h", 0.5, 0.5, 0.1115], ["Mn", "2h", 0.5, 0.5, 0.3111], ["Co", "1d", 0.5, 0.5, 0.5]], "relaxed_in": "r²SCAN", "starting_structure": "a calculated one from the Alexandria database"}, "ground_state": {"method": "r²SCAN", "program": "dft", "energy_above_hull_meV_per_atom": 109, "magnetic_order": "ferrimagnetic"}, "notes_on_the_results": {"notes": ["The plasma frequency is 3.75 eV in the ab plane and 2.21 along c, with a root mean square of 3.32.", "The resistivity times λ is 11.7 × 10⁻¹⁶ Ω m² in the ab plane and 33.8 along c, with a harmonic mean of 15.0.", "The mean plasma frequency is 2.29 eV for the majority spin and 2.40 eV for the minority spin, which add in squares. In these sums the two spins have 0.19 and 0.63 states per eV and atom, with root-mean-square velocities of 4.18 and 2.40 × 10⁵ m/s. With one relaxation time, the current's spin polarisation is 5%, in favour of the minority spin."]}, "run_times": {"this_property": ["r²SCAN single point with band energies, 3 runs (10 atoms, 512 k-points, spin-polarised): from 39 s (bands at 144 k-points) to 2.3 min (bands at 320 k-points) on 16 vCPUs (Intel Xeon), summing to 3.7 min.", "BoltzTraP2, band interpolation and Boltzmann transport, 2 runs (10 atoms, 22 bands): 8 s (63 irreducible k-points) and 8 s (144 irreducible k-points) on 4 vCPUs (AMD EPYC).", "Together these used 60 vCPU-minutes."]}}